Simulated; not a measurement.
{"formula": "LiFe(SO4)2", "space_group": "P2_1", "property": "relaxed structure and formation energy", "method": {"name": "r²SCAN+U (U = 2.5 eV on Fe)", "program": "dft", "known_error": "On oxides and halides with a U in our tests, it missed measured formation enthalpies by 0.03 eV per atom and volumes by 1% on average. Its competing phases and elements may have used any of our builds. Put on one zero, their energies agreed within 0.13 meV per atom in nine of ten, but about one magnetic run in fifty ended in another state."}, "notes": ["A learned potential took the relaxation's first steps, and DFT finished it. No distortion of lower symmetry was looked for, except any that an order of spins or orbitals brings, so the crystal may be unstable against one.", "The hull is built from a list of measured and predicted phases of these elements, in the same method. Most of those were relaxed by a learned potential and then loosely by DFT, which in a few left the potential's cell as it was.", "The energies of the metals with a U, and of O₂, F₂ and Cl₂, each have a shift that is fitted to measured formation enthalpies.", "A label such as S1 counts that element's sites, in the structure's order.", "The formation energy is relative to bcc Li, Fe's fitted energy, orthorhombic S₈ and O₂'s fitted energy.", "In our tests on oxides, the gap in r²SCAN with a U missed measured ones by 0.5 eV on average, and was about as often too wide as too narrow.", "r²SCAN+U can choose the wrong magnetic order, or give one to a crystal that really has none."], "structure": {"cell": {"a": 4.812, "b": 8.405, "c": 6.758, "beta": 95.57}, "sites": [["Li", "2a", 0.1958, 0, 0.2808], ["Fe", "2a", 0.252, 0.0276, 0.7542], ["S", "2a", 0.2099, 0.7068, 0.0111], ["S", "2a", 0.2942, 0.348, 0.4886], ["O", "2a", -0.0028, 0.4028, 0.4574], ["O", "2a", 0.0661, 0.6687, 0.1911], ["O", "2a", 0.0824, 0.6335, 0.8334], ["O", "2a", 0.1971, 0.8843, 0.9896], ["O", "2a", 0.295, 0.1709, 0.5116], ["O", "2a", 0.4352, 0.4204, 0.6632], ["O", "2a", 0.4296, 0.3857, 0.3053], ["O", "2a", 0.4933, 0.1592, 0.9471]], "relaxed_in": "r²SCAN+U (U = 2.5 eV on Fe)", "before_relaxation": {"source": "a calculated one from the Alexandria database", "space_group": "P2_1", "cell": {"a": 4.884, "b": 8.45, "c": 6.919, "beta": 95.74}, "sites": [["Li", "2a", 0.192, 0, 0.2847], ["Fe", "2a", 0.2515, 0.0287, 0.754], ["S", "2a", 0.2081, 0.707, 0.0119], ["S", "2a", 0.2964, 0.3502, 0.4881], ["O", "2a", 0.0022, 0.4067, 0.4539], ["O", "2a", 0.0591, 0.6728, 0.1871], ["O", "2a", 0.0859, 0.632, 0.8373], ["O", "2a", 0.2007, 0.8848, 0.9878], ["O", "2a", 0.2907, 0.1728, 0.5122], ["O", "2a", 0.4345, 0.423, 0.6601], ["O", "2a", 0.4346, 0.3851, 0.3089], ["O", "2a", 0.4989, 0.1586, 0.9411]]}}, "values": {"formation_energy_eV_per_atom": -1.747, "energy_above_hull_meV_per_atom": 10, "band_gap_eV": 2.41, "gap_is_direct": true, "least_direct_gap_eV": 2.41, "density_g_per_cm3": 3.11, "volume_Å3_per_atom": 11.34, "magnetic_order": "antiferromagnetic", "kind_of_order_is_decided_in_this_method": true, "net_moment_μB_per_formula_unit": 0.0, "dimensions_of_bonding": 3, "is_polar": true, "nearest_neighbours_Å": {"S–O": 1.43, "Li–O": 1.86, "Fe–O": 1.99}, "neighbours": {"Li": "5 O (2 at 1.86 to 1.90 and 3 at 2.14 to 2.23 Å, the nearest two 157° apart) [distorted LiO₅ square pyramid]", "Fe": "6 O at 1.99 to 2.06 Å [FeO₆ octahedron, angles 81 to 97°]", "S1 and S2": "4 O at 1.43 to 1.50 Å", "O1, O4 and O5": "1 S at 1.50 Å, 1 Fe at 2.03 to 2.06 Å and 1 Li at 2.14 to 2.23 Å", "O2, O7 and O8": "1 S at 1.48 to 1.49 Å and 1 Fe at 1.99 to 2.01 Å (S–O–Fe 134 to 140°)", "O3 and O6": "1 S at 1.43 to 1.44 Å and 1 Li at 1.86 to 1.90 Å"}, "shortest_distances_of_other_pairs_Å": {"Li–Fe": 3.19}, "lowest_mixture_of_other_formulas": [{"formula": "Fe2(SO4)3", "space_group": "R-3", "share_of_atoms": 0.708, "formation_energy_eV_per_atom": -1.604, "structure_is_from": "the Materials Project"}, {"formula": "Li2SO4", "space_group": "P2_1/c", "share_of_atoms": 0.292, "formation_energy_eV_per_atom": -2.128, "structure_is_from": "the Materials Project"}], "energy_above_that_mixture_meV_per_atom": 10}, "notes_on_the_results": {"notes": ["Through its 5 O, Li shares an edge with 1 Fe, and corners with 1 Fe and 5 S. Through its 6 O, Fe shares an edge with 1 Li, and corners with 1 Li and 6 S. Through its 4 O, S1 shares corners with 2 Li and 3 Fe. Through its 4 O, S2 shares corners with 3 Li and 3 Fe.", "Another structure of this formula, one from the Materials Project in space group P1, lies 6 meV per atom above the crystal.", "Occupations of the d shells' natural orbitals, out of 1 for each spin, with U = 2.5 eV on Fe: Fe, majority 1.00, 0.99 × 4 and minority 0.23, 0.22, 0.10, 0.09, 0.06.", "The band gap is direct, at the zone-boundary point k = (0, 0, 0.5). The conduction bands are as low at the zone-boundary point k = (0, 0.5, 0), to within 0.01 eV. Here k is in the reciprocal axes of the conventional cell."]}, "run_times": {"relaxation_and_ground_state": ["The learned potential PET-OMat, first guess at the structure, which DFT may not use (24 atoms): 15 s on 4 vCPUs (AMD EPYC).", "r²SCAN+U single point, 6 runs (24 atoms): from 17 s (24 k-points, light settings) to 48 s (36 k-points, spin-polarised) on 4 vCPUs (Intel Xeon), summing to 3.2 min.", "r²SCAN+U single point, 14 runs (spin-polarised): from 9 s (48 atoms, 12 k-points, light settings) to 54 s (24 atoms, 144 k-points) on 16 vCPUs, summing to 4.8 min.", "r²SCAN+U relaxation (24 atoms, 36 k-points, spin-polarised, 7 steps): 35 s on 16 vCPUs (Intel Xeon).", "r²SCAN+U single point with band energies, 2 runs (24 atoms, 144 k-points, spin-polarised): 73 s (bands at 26 k-points) and 2.4 min (bands at 102 k-points) on 16 vCPUs (Intel Xeon).", "Together these used 2.6 vCPU-hours."]}}